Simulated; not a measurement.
{"material": "amorphous As₁₃Te₈₇", "nominal_atomic_percent": {"As": 13.0, "Te": 87.0}, "how_its_cells_were_made": "A learned potential (a NEP) cooled 6 melts of about 100 atoms (starting temperature 1200 K) at 0.7 to 2.1 K/ps, under 0.3 GPa, and another, PET-MAD, annealed them. VASP, in r²SCAN+rVV10 without spin, then relaxed each glass's atoms and volume at 0 K. The melts were cooled under a load, which was chosen to bring six trial glasses near their measured densities. So fast a quench leaves more disorder than a real glass has, and the composition may really crystallise or unmix.", "cell": "Number 2 of 6. One cell's values scatter about the glass's.", "atoms_in_the_cell": {"As": 12, "Te": 85}, "structure": {"method": "A learned potential's quench, last relaxed in r²SCAN+rVV10 by our DFT code.", "cubic_cell_side_angstrom": 15.146, "positions_angstrom": {"As": [[1.42, 4.56, 0.43], [12.45, 5.15, 13.43], [4.53, 9.67, 2.44], [3.5, 3.24, 8.77], [13.48, 12.09, 14.5], [10.3, 13.48, 14.25], [3.81, 11.94, 5.67], [2.02, 1.19, 10.83], [1.12, 0.64, 1.75], [7.71, 1.54, 13.21], [9.06, 13.54, 1.26], [0.41, 7.26, 13.47]], "Te": [[11.15, 11.05, 13.88], [3.22, 9.6, 4.69], [0.6, 4.87, 6.12], [3.83, 15.05, 7.97], [2.02, 14.71, 14.6], [11.17, 3.75, 0.1], [13.67, 14.0, 11.35], [6.57, 7.87, 2.94], [9.73, 5.85, 5.98], [3.76, 12.94, 1.62], [4.1, 7.7, 12.09], [1.83, 13.63, 4.91], [4.02, 4.91, 12.11], [11.25, 12.86, 2.6], [14.84, 2.68, 1.0], [6.19, 3.73, 3.62], [6.79, 4.91, 11.01], [12.81, 14.48, 7.22], [8.44, 3.85, 7.63], [3.23, 2.19, 6.39], [7.6, 7.85, 9.16], [9.96, 6.28, 9.26], [7.09, 1.86, 6.13], [2.94, 8.11, 0.99], [5.48, 13.23, 10.35], [1.46, 14.3, 9.26], [12.67, 2.44, 9.78], [8.67, 10.23, 10.07], [14.42, 10.07, 0.76], [9.66, 7.48, 0.26], [14.97, 11.81, 12.34], [6.58, 2.36, 9.91], [6.64, 7.74, 5.75], [12.09, 1.81, 3.87], [7.34, 13.18, 7.04], [10.83, 1.21, 7.75], [4.17, 5.82, 8.4], [1.11, 4.75, 12.94], [9.05, 15.04, 5.71], [5.32, 11.97, 14.48], [11.89, 9.25, 6.96], [10.84, 7.22, 12.95], [8.22, 2.51, 2.09], [4.3, 5.91, 5.66], [5.55, 10.88, 8.82], [11.26, 9.09, 1.85], [5.21, 5.53, 1.67], [7.43, 10.17, 12.8], [3.76, 3.19, 0.24], [14.2, 1.05, 5.43], [10.44, 3.48, 11.41], [9.77, 11.23, 7.23], [0.41, 12.16, 2.98], [13.86, 6.39, 0.17], [5.59, 14.31, 3.21], [6.73, 0.82, 0.42], [8.18, 4.22, 13.39], [1.92, 10.41, 14.89], [11.07, 1.63, 13.42], [13.55, 11.03, 4.67], [9.69, 14.64, 10.44], [12.43, 4.73, 6.02], [0.3, 1.01, 12.82], [13.79, 10.26, 8.76], [3.59, 12.48, 12.19], [0.96, 3.21, 9.54], [14.04, 7.6, 11.36], [12.35, 7.08, 3.55], [1.22, 5.81, 3.6], [15.12, 11.97, 6.88], [6.36, 7.82, 13.77], [1.28, 7.08, 9.85], [2.86, 10.95, 7.92], [0.22, 7.5, 7.26], [8.29, 13.43, 12.57], [7.14, 11.99, 3.98], [12.36, 0.07, 1.74], [7.83, 11.24, 1.33], [9.06, 9.57, 5.09], [11.52, 12.61, 9.82], [3.25, 1.91, 2.63], [9.66, 5.36, 3.27], [12.92, 5.06, 8.7], [5.26, 1.34, 12.15], [14.92, 8.27, 4.01]]}}, "density": {"method": "The volume that VASP's r²SCAN+rVV10 gave after the learned potential's quench.", "known_error": "It was about 4% under the measured density in 32 chalcogenide glasses and films.", "g_per_cm3": 5.61}, "thermal_conductivity": {"method": "Calculated by the harmonic theory of Allen and Feldman, in r²SCAN+rVV10 without spin, by our plane-wave PAW DFT code. That relaxed the cell's atoms again at its volume, to 0.003 eV/Å, and found its force constants by perturbation theory, at 300 eV and Γ. They were interpolated to 4×4×4 wavevectors, with the long-ranged forces of the Born charges. A mode's diffusivity sums its couplings to the others by the heat flux, and we gave that sum's delta function a Gaussian's standard deviation of 0.26 meV, which is four spacings of the lower half of the modes. The modes have Bose–Einstein statistics, and the structure is frozen at every temperature. Anharmonicity, the long free paths of sound waves, any electrons' heat and a film's interfaces are left out.", "known_error": "It usually reads low, and it failed its check on changes. For about 35 chalcogenide glasses and films at room temperature, it gave a median of about 0.75 of the measured value, and 0.6 to 1.15 for eight in ten. Most bulk selenides read about 0.7, as did Ge₂Sb₂Te₅, the best-measured film, while one laboratory's films and two Te-rich glasses mostly read high. It followed the changes among bulk Ge–Ga–Se glasses, but among like tellurides it did worse than assuming none. Other temperatures are unchecked, and many such glasses soften or crystallise below 600 K.", "cautions": ["Some of these results are doubtful; see the notes after them."], "at_300_k_w_per_m_k": 0.137, "along_x_y_and_z_at_300_k_w_per_m_k": [0.143, 0.116, 0.152], "by_temperature_w_per_m_k": {"100 K": 0.13, "150 K": 0.134, "200 K": 0.136, "250 K": 0.136, "300 K": 0.137, "400 K": 0.137, "500 K": 0.137, "600 K": 0.138}, "notes_on_the_results": {"cautions": ["In this cell, some interpolated modes away from Γ are imaginary, and are left out."]}}, "dielectric_response": {"method": "Perturbation theory in r²SCAN+rVV10 by our DFT code, on one shifted k-point, with the ions' part from the harmonic modes at Γ. One soft mode can dominate that part in a cell.", "known_error": "These weren't checked against measurements, and defect levels in a quenched cell's gap can inflate them. In 99 chalcogenide cells the electronic constant was a median 6% above that of a method in VASP, and the static one 9%. In this cell, the program warned that the k-points may be too few for this response.", "electronic_dielectric_constant": 19.6, "static_dielectric_constant": 44.8, "mean_born_charges_e": {"As": 1.29, "Te": -0.18}}, "notes_on_the_results": {"remarks": ["1 of the 6 melts showed Bragg peaks at first, and ended amorphous only when cooled again, faster."]}, "run_times": ["r²SCAN+rVV10 relaxation, perturbation theory with a field and Allen–Feldman sums in our DFT code (97 atoms): 2,886 s on 16 vCPUs (AMD EPYC)."]}